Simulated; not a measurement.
{"formula": "Ag2Br13", "space_group": "P-1", "property": "electric field gradients and quadrupole couplings", "method": {"name": "r²SCAN+rVV10", "program": "dft", "known_error": "In our tests on 74 crystals, 83 quadrupole couplings of various elements lay typically 10% from the measured ones, and within 25% four times in five, though small ones can be far off."}, "notes": ["The gradients are for atoms at rest. Vzz is the tensor's principal value of largest size. A coupling is the size of eQVzz/h, for the isotope's tabulated quadrupole moment Q (Stone, IAEA, INDC(NDS)-0833, 2021). A site's number counts its element's sites in the structure's order."], "caution": "Some of these results are doubtful; see the notes after them.", "values": {"sites": {"Ag": {"Vzz_1e21_V_per_m2": -4.61, "asymmetry": 0.94}, "Br1": {"Vzz_1e21_V_per_m2": 61.0, "asymmetry": 0.16, "Vzz_axis": "towards a neighbouring Ag", "isotope": "79Br", "quadrupole_coupling_size_MHz": 456, "highest_NQR_line_MHz": 229}, "Br2": {"Vzz_1e21_V_per_m2": 55.2, "asymmetry": 0.3, "Vzz_axis": "towards a neighbouring Br", "isotope": "79Br", "quadrupole_coupling_size_MHz": 412, "highest_NQR_line_MHz": 209}, "Br3": {"Vzz_1e21_V_per_m2": 103, "asymmetry": 0.28, "Vzz_axis": "towards a neighbouring Br", "isotope": "79Br", "quadrupole_coupling_size_MHz": 768, "highest_NQR_line_MHz": 389}, "Br4": {"Vzz_1e21_V_per_m2": 50.0, "asymmetry": 0.94, "Vzz_axis": "at 15° to its shortest bond (to Br)", "isotope": "79Br", "quadrupole_coupling_size_MHz": 373, "highest_NQR_line_MHz": 212}, "Br5": {"Vzz_1e21_V_per_m2": -45.4, "asymmetry": 0.83, "Vzz_axis": "at 90° to its shortest bond (to Br)", "isotope": "79Br", "quadrupole_coupling_size_MHz": 339, "highest_NQR_line_MHz": 188}, "Br6": {"Vzz_1e21_V_per_m2": 102, "asymmetry": 0.14, "Vzz_axis": "towards a neighbouring Br", "isotope": "79Br", "quadrupole_coupling_size_MHz": 758, "highest_NQR_line_MHz": 380}, "Br7": {"Vzz_1e21_V_per_m2": -47.4, "asymmetry": 0.95, "Vzz_axis": "at 89° to its shortest bond (to Br)", "isotope": "79Br", "quadrupole_coupling_size_MHz": 353, "highest_NQR_line_MHz": 202}}}, "structure": {"cell": {"a": 6.499, "b": 7.97, "c": 9.646, "alpha": 111.1, "beta": 97.36, "gamma": 104.14}, "sites": [["Ag", "2i", 0.1853, 0.8707, 0.1737], ["Br", "1a", 0, 0, 0], ["Br", "2i", 0.0976, 0.1697, 0.4471], ["Br", "2i", 0.2242, 0.4469, 0.3861], ["Br", "2i", 0.2043, 0.3581, 0.9185], ["Br", "2i", 0.3915, 0.7454, 0.3405], ["Br", "2i", 0.3071, 0.6316, 0.8409], ["Br", "2i", 0.4196, 0.915, 0.77]], "relaxed_in": "r²SCAN+rVV10", "starting_structure": "a calculated one from the Alexandria database"}, "ground_state": {"method": "r²SCAN+rVV10", "program": "dft", "energy_above_hull_meV_per_atom": 41, "magnetic_order": "none"}, "notes_on_the_results": {"notes": ["By Löwdin's projections, Br1's p orbital along the axis of Vzz holds 1.50 electrons, and the two across it 1.95 each on average; Br3's p orbital along the axis of Vzz holds 1.07 electrons, and the two across it 1.92 each on average; Br6's p orbital along the axis of Vzz holds 1.09 electrons, and the two across it 1.93 each on average. These counts move charge from anions to cations, so they compare only between sites with like neighbours, and to about 0.03 electron. In our tests such counts followed large changes of a gradient, but not always those of about 10%.", "At Ag, a coarser mesh of k-points may change the gradient by up to a quarter, or by 0.04 × 10²¹ V/m² where it is small.", "Where the asymmetry is near 1, Vzz's sign and axis say little.", "The remaining notes are on the crystal's structure and ground state.", "The crystal's relaxation moved far from the starting structure.", "By the formula's charges, there are holes on its Ag or its anions, which r²SCAN+rVV10 may spread too far. So the real crystal may have moments or a gap, as most other salts with such holes do in our calculations."]}, "run_times": {"this_property": ["r²SCAN+rVV10 single point with electric field gradients, 2 runs (15 atoms): 29 s (240 k-points) and 30 s (480 k-points) on 16 vCPUs.", "r²SCAN+rVV10 single point (15 atoms, 240 k-points): 54 s on 16 vCPUs (Intel Xeon).", "Together these used 30 vCPU-minutes."]}}